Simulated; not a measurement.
{"formula": "Hg(AsF6)Br", "space_group": "P1", "property": "Bader charges", "method": {"name": "r²SCAN+rVV10, with Bader's analysis of the density", "program": "our DFT code", "known_error": "In our tests on over 100 crystals, our DFT code's and VASP's mean charges of an element differed by 0.01 e in the median, and by about 0.3 e at most, in perchlorates, where our DFT code's match a calculation with all the electrons."}, "notes": ["A Bader charge is not an oxidation state: in a salt it's usually smaller, and in an alloy it also counts how the atoms share the space.", "Our own script averages the atoms' charges, and gives any maximum of the density on a bond between two like atoms of a non-metal or metalloid to those atoms.", "The values leave out spin–orbit coupling.", "The remaining notes are on the crystal's structure and ground state.", "The gap of a halide in r²SCAN+rVV10 is typically 25 to 35% too narrow, by our tests."], "structure": {"cell": {"a": 4.637, "b": 5.338, "c": 5.906, "alpha": 93.18, "beta": 89.72, "gamma": 100.27}, "sites": [["Hg", "1a", 0, 0, 0], ["As", "1a", 0.9857, 0.4416, 0.6173], ["Br", "1a", 0.4847, 0.9215, 0.1625], ["F", "1a", 0.1316, 0.3633, 0.3584], ["F", "1a", 0.1936, 0.7472, 0.6295], ["F", "1a", 0.2665, 0.3303, 0.7605], ["F", "1a", 0.7074, 0.5467, 0.4842], ["F", "1a", 0.7846, 0.1314, 0.6291], ["F", "1a", 0.8455, 0.511, 0.887]], "relaxed_in": "r²SCAN+rVV10", "starting_structure": "a calculated one from the Alexandria database"}, "values": {"mean_charges_e": {"Hg": 1.02, "As": 3.25, "Br": -0.15, "F": -0.69}, "mean_basin_volumes_Å3": {"Hg": 21.2, "As": 5.0, "Br": 31.7, "F": 14.2}}, "ground_state": {"method": "r²SCAN+rVV10", "program": "our DFT code", "energy_above_hull_meV_per_atom": 0, "magnetic_order": "none"}, "run_times": {"this_property": ["Our DFT code, r²SCAN+rVV10 single point with Bader charges (9 atoms, 280 k-points): 14 s on 16 vCPUs (Intel Xeon)."]}}